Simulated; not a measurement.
{"formula": "C10H22Cl2CuN2O8S2", "space_group": "P-1", "property": "effective masses", "method": {"name": "r²SCAN+rVV10 without spin–orbit coupling or phonons, as the bare bands' conductivity masses, averaged over each edge's carriers at 300 K", "program": "The DFT code and BoltzTraP2 26.3.1"}, "notes": ["A carrier's mass is the harmonic mean over directions.", "The distance to the next band is the least at one k-point, among the states within 0.1 eV of the edge.", "A density-of-states mass is that of one band with both spins which would hold as many carriers.", "The moments are held in their order, which a real crystal may have lost at 300 K. Another order, even of nearly the same energy, can halve or double a heavy mass.", "Values are capped at 50 mₑ. A heavier mass is only rough, and the interpolation's noise can make it far too light.", "Coordinates of k are in the reciprocal axes of the conventional cell.", "The remaining notes are on the crystal's structure and ground state.", "Without a U, the gap in r²SCAN+rVV10 of a compound with moments on an open d shell can be several times too narrow.", "r²SCAN+rVV10 can choose the wrong magnetic order, or give one to a crystal that really has none."], "caution": "Some of these results are doubtful; see the notes after them.", "values": {"electron_mass_mₑ": 17, "electron_masses_by_direction_mₑ": {"at 15° from [111]": 9.6, "at 18° from a": 16, "at 12° from [01−1]": "over 50"}, "electron_density_of_states_mass_mₑ": 6.8, "effective_density_of_conduction_states_at_300_K_per_cm3": 4.5e+20, "conduction_bottom_at": "Γ", "distance_to_the_next_conduction_band_of_its_spin_eV": 2.82, "distance_to_the_conduction_bottom_of_the_other_spin_eV": 2.83, "hole_mass_mₑ": 7.4, "hole_masses_by_direction_mₑ": {"at 4° from a": 4.8, "at 11° from [111]": 6.0, "at 19° from [01−1]": 32}, "hole_density_of_states_mass_mₑ": 3.7, "effective_density_of_valence_states_at_300_K_per_cm3": 1.8e+20, "valence_top_at": "zone-boundary point k = (0.5, 0, 0)", "distance_to_the_next_valence_band_of_its_spin_eV": 1.63, "distance_to_the_valence_top_of_the_other_spin_eV": 1.38}, "structure": {"cell": {"a": 6.844, "b": 8.028, "c": 9.39, "alpha": 98.33, "beta": 111.37, "gamma": 110.43}, "sites": [["N", "2i", 0.2528, 0.242, 0.1738], ["H", "2i", 0.0227, 0.0734, 0.6655], ["H", "2i", 0.0537, 0.3335, 0.3636], ["H", "2i", 0.1941, 0.2617, 0.522], ["H", "2i", 0.2031, 0.9769, 0.6252], ["H", "2i", 0.1868, 0.3371, 0.1518], ["H", "2i", 0.3109, 0.3245, 0.9159], ["H", "2i", 0.3647, 0.1354, 0.3628], ["H", "2i", 0.4225, 0.697, 0.035], ["H", "2i", 0.4638, 0.3792, 0.421], ["H", "2i", 0.4228, 0.5466, 0.783], ["H", "2i", 0.4324, 0.7697, 0.7868], ["Cu", "1a", 0, 0, 0], ["C", "2i", 0.085, 0.9661, 0.6799], ["C", "2i", 0.1172, 0.2289, 0.3912], ["C", "2i", 0.3115, 0.2468, 0.3436], ["C", "2i", 0.418, 0.2598, 0.9791], ["C", "2i", 0.4701, 0.3035, 0.1547], ["O", "2i", 0.0255, 0.4911, 0.8361], ["O", "2i", 0.1744, 0.8172, 0.1642], ["O", "2i", 0.1909, 0.7596, 0.4083], ["O", "2i", 0.3869, 0.6542, 0.2808], ["S", "2i", 0.2515, 0.0078, 0.8923], ["Cl", "2i", 0.1815, 0.6849, 0.255]], "relaxed_in": "r²SCAN+rVV10", "starting_structure": "a measured one from the Crystallography Open Database"}, "ground_state": {"method": "r²SCAN+rVV10", "program": "dft", "energy_above_hull_meV_per_atom": 531, "magnetic_order": "ferromagnetic", "kind_of_order_is_decided_in_this_method": false}, "notes_on_the_results": {"notes": ["Electrons, whose edge lies at Γ: 9.56 mₑ at 15° from [111], 16.4 at 18° from a and 150 at 12° from [01−1], with a harmonic mean of 17.4. Their density-of-states mass, that of one band with both spins which would hold as many carriers as all their valleys do, is 6.82 mₑ. At the edge's own wavevector, the next band of its spin lies 3.04 eV higher. Among the states within 0.1 eV of the edge, that vertical distance falls to about 2.82 eV. The other spin's edge lies about 2.83 eV higher.", "The gap of these bands, 1.09 eV, is well under HSE06's, 2.65, but HSE06 can overstate the gaps of such compounds, so either may be the nearer.", "The remaining notes are on the crystal's structure and ground state.", "The magnetic order is undecided, since the lowest states are too close to rank with confidence.", "The gap depends on the order: in r²SCAN+rVV10 and on the same k-points, another state, with opposed spins and no net moment, has a gap that is 0.06 eV wider."], "on_the_method": {"known_error": "We have no test on magnets or on crystals of molecules or on bands as narrow as its electrons' and holes', whose masses depend strongly on the functional, and whose real carriers often hop as small polarons."}}, "run_times": {"this_property": ["r²SCAN+rVV10 single point with band energies, 4 runs (47 atoms, 100 k-points, spin-polarised): from 62 s (bands at 112 k-points) to 4.6 min (bands at 320 k-points) on 16 vCPUs (AMD EPYC), summing to 8.2 min.", "BoltzTraP2, band interpolation and Boltzmann transport (47 atoms, 2 bands, 146 irreducible k-points): 2 s on 4 vCPUs (AMD EPYC).", "Together these used 2.2 vCPU-hours."]}}